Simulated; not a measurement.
{"formula": "La4AuIn12", "space_group": "Im-3m", "property": "optical response and colour of a metal", "method": {"name": "r²SCAN", "program": "dft", "known_error": "In our tests on 21 metals, its reflectance near 633 nm missed the measured one by 4 percentage points in the median, but by 19 to 28 in copper, TiN and AuAl₂, and in an earlier test by 38 in VN."}, "notes": ["The spectrum is that of independent particles, without local fields or spin–orbit coupling. The free electrons' damping isn't calculated, but taken as 0.1 eV. The transitions between bands are smeared by 0.1 eV, and their lifetimes, which would smooth peaks and dips, are left out.", "A reflectance is a flat surface's at normal incidence, and the colour is that of its mirror reflection in daylight. They and ε are means over polarisations. The film is free-standing and has that mean ε, and the sunlight is AM1.5G. The sphere is far smaller than the wavelength, and a value for a range is a mean over photon energy.", "r²SCAN misplaces the f levels of La, so the transitions from or to them are unreliable.", "The lowest plasmon is taken as the first energy at which ε₁ rises through zero with an ε₂ under 2, or under 5 if that zero is sharp. The strongest peak of energy loss can lie far higher. Over 8 eV ε₁ often grazes zero, so the plasmon can be many eV wide, and another zero could have counted. Its energy hasn't been tested against measurement."], "values": {"unscreened_plasma_energy_of_free_electrons_eV": 3.54, "lowest_plasmon_eV": 11.61, "interband_onset_eV": null, "reflectance_percent": {"450 nm": 63, "550 nm": 69, "633 nm": 71, "650 nm": 72}, "permittivity_at_633_nm": {"ε1": -16, "ε2": 21}, "interband_ε2": {"0.5 eV": 95, "0.75 eV": 67, "1 eV": 58, "1.25 eV": 46, "1.5 eV": 40, "2 eV": 20, "3 eV": 9.5, "5 eV": 7.9}, "plasmonic_quality_−ε1/ε2_at_633_nm": 0.74, "colour_CIELAB": {"L*": 86, "a*": 0, "b*": 5, "C*": 5}, "sunlight_absorbed_by_an_opaque_piece_percent": 31, "daylight_through_a_10_nm_film_percent": 23, "absorption_of_a_small_sphere_in_water_um2_per_um3": {"400 to 700 nm": 17, "700 to 1350 nm": 3.1}, "mean_interband_ε2_from_800_to_2500_nm": 58}, "structure": {"cell": {"a": 9.641}, "sites": [["La", "8c", 0.25, 0.25, 0.25], ["Au", "2a", 0, 0, 0], ["In", "12d", 0.25, 0, 0.5], ["In", "12e", 0.2926, 0, 0]], "relaxed_in": "r²SCAN", "starting_structure": "a calculated one from the Alexandria database"}, "ground_state": {"method": "r²SCAN", "program": "dft", "energy_above_hull_meV_per_atom": 11, "magnetic_order": "none"}, "notes_on_the_results": {"notes": ["With the transitions between bands, the lowest plasmon lies at 11.61 eV, where the mean ε₁ rises through zero and ε₂, with the free electrons' part, is 0.28.", "Up to 8 eV, the mean ε₂ of the transitions between bands has a local peak of 10 at 4.0 eV. It is already over 1 at 0.3 eV, the lowest energy that is looked at, so no onset is given. A clear window, in which it stays under 1 just above the plasmon, is looked for only where the plasmon lies under 5 eV.", "The absorption of a small sphere of it in water has no strong, clear peak between 0.5 and 5 eV, but rises to 67 μm² per μm³ by 5 eV. The sphere's plasmon needs ε₁ near −3.5 and a small ε₂."]}, "run_times": {"this_property": ["r²SCAN single point with independent-particle optics (17 atoms, 6×6×6 k-mesh, 282 bands, k·p interpolation between the k-points): 2.8 min on 4 vCPUs (AMD EPYC)."]}}